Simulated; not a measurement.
{"formula": "Ti3SiC2", "space_group": "P6_3/mmc", "property": "plasma frequency and Fermi velocity", "method": {"name": "r²SCAN", "program": "The DFT code and BoltzTraP2 26.3.1", "known_error": "In our tests on 28 metals, its plasma frequencies missed the measured ones by 13% in the median and were mostly too high, most of all in the magnets Fe and FeSn, at 1.7 and 2.6 times the measured."}, "notes": ["BoltzTraP2 interpolated the bands from 364 irreducible k-points. The sums over the Fermi surface are at 300 K, without spin–orbit coupling. The plasma frequency is Drude's, unscreened. All electrons are taken to have one mean free path λ, which isn't calculated. Correlations that make electrons heavier are left out."], "values": {"plasma_frequency_eV": 4.35, "rms_fermi_velocity_1e5_m_per_s": 4.87, "resistivity_times_mean_free_path_1e-16_ohm_m2": 15.1, "lowest_plasma_frequency_eV": 4.22, "highest_plasma_frequency_eV": 4.42, "resistivity_times_mean_free_path_along_best_axis_1e-16_ohm_m2": 14.4, "resistivity_times_mean_free_path_along_worst_axis_1e-16_ohm_m2": 15.5}, "structure": {"cell": {"a": 3.067, "c": 17.68}, "sites": [["Ti", "2a", 0, 0, 0], ["Ti", "4f", "1/3", "2/3", 0.1349], ["Si", "2b", 0, 0, 0.25], ["C", "4f", "1/3", "2/3", 0.5725]], "relaxed_in": "r²SCAN", "starting_structure": "a measured one from the Crystallography Open Database"}, "ground_state": {"method": "r²SCAN", "program": "dft", "energy_above_hull_meV_per_atom": 0, "magnetic_order": "none"}, "notes_on_the_results": {"notes": ["The plasma frequency is 4.42 eV in the ab plane and 4.22 along c, with a root mean square of 4.35.", "The resistivity times λ is 15.5 × 10⁻¹⁶ Ω m² in the ab plane and 14.4 along c, with a harmonic mean of 15.1."]}, "run_times": {"this_property": ["r²SCAN single point with band energies (12 atoms, 507 k-points, bands at 54 k-points): 24 s on 4 vCPUs (Intel Xeon).", "r²SCAN single point with band energies, 4 runs (12 atoms, 507 k-points): from 7 s (bands at 144 k-points) to 17 s (bands at 320 k-points) on 16 vCPUs, summing to 48 s.", "BoltzTraP2, band interpolation and Boltzmann transport, 3 runs (12 atoms, 6 bands): from 8 s (54 irreducible k-points) to 10 s (364 irreducible k-points) on 4 vCPUs (AMD EPYC), summing to 27 s.", "Together these used 16 vCPU-minutes."]}}